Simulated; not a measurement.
{"formula": "C14H14N4O2", "space_group": "P-1", "property": "refractive index and optical absorption", "method": {"name": "r²SCAN+rVV10 by independent particles, moved to HSE06's gap, without excitons, local fields, phonons or spin–orbit coupling", "program": "dft", "known_error": "In our tests on three crystals of molecules or rare-gas atoms the refractive index was 6 to 9% too high, partly because their relaxed cells are denser than the measured ones."}, "notes": ["Local fields, which are strong in a molecule or a molecular ion, would lower the index most along its bonds, and can halve the birefringence, though they hardly changed a carbonate's.", "The onsets rest on HSE06's gap, which is too narrow in such crystals, and leave out excitons, which lower a real edge and so take back much of that error, or reverse it. In our two tests, that gap lay 0.3 and 0.4 eV above the measured edge of absorption.", "Coordinates of k are in the reciprocal axes of the conventional cell.", "The remaining notes are on the crystal's structure and ground state.", "In a crystal of molecules, the gap in r²SCAN+rVV10 was typically 35 to 45% narrower than by G₀W₀ in our tests."], "values": {"refractive_index_at_long_wavelengths": 1.77, "electronic_permittivity": 3.12, "refractive_index_at_589_nm": 1.81, "refractive_index_at_589_nm_by_polarisation": {"at 37° from b": 1.68, "at 28° from a": 1.79, "at 38° from c": 1.94}, "birefringence_at_long_wavelengths": 0.234, "birefringence_at_589_nm": 0.258, "abbe_number": 26, "onset_of_direct_absorption_at_1_per_μm_eV": 4.88, "onset_above_band_gap_eV": 0.04, "onset_of_direct_absorption_at_10_per_μm_eV": 4.93, "direct_absorption_at_589_nm_per_μm": 0, "efficiency_of_an_ideal_solar_cell_0.5_μm_thick_by_direct_absorption_percent": 0.0}, "structure": {"cell": {"a": 7.417, "b": 8.366, "c": 10.106, "alpha": 76.84, "beta": 89.38, "gamma": 81.74}, "sites": [["C", "2i", -0.0017, 0.172, 0.1326], ["C", "2i", 0.04, 0.3233, 0.9077], ["C", "2i", 0.1046, 0.6533, 0.3248], ["C", "2i", 0.1845, 0.391, 0.9493], ["C", "2i", 0.1896, 0.1944, 0.3184], ["C", "2i", 0.2221, 0.8352, 0.0435], ["C", "2i", 0.2392, 0.3568, 0.0891], ["C", "2i", 0.241, 0.4934, 0.8302], ["C", "2i", 0.2901, 0.9181, 0.4772], ["C", "2i", 0.3119, 0.0303, 0.3552], ["C", "2i", 0.4044, 0.7671, 0.5117], ["C", "2i", 0.4524, 0.991, 0.2701], ["C", "2i", 0.4336, 0.1597, 0.6956], ["C", "2i", 0.4584, 0.2732, 0.5751], ["H", "2i", 0.0834, 0.5732, 0.4229], ["H", "2i", 0.0712, 0.7824, 0.3313], ["H", "2i", 0.0646, 0.1916, 0.3758], ["H", "2i", 0.1848, 0.949, 0.5464], ["H", "2i", 0.2009, 0.8828, 0.1346], ["H", "2i", 0.2463, 0.6273, 0.2971], ["H", "2i", 0.2597, 0.2924, 0.3388], ["H", "2i", 0.2547, 0.9327, 0.9598], ["H", "2i", 0.3325, 0.7306, 0.0615], ["H", "2i", 0.3515, 0.5663, 0.8202], ["H", "2i", 0.3243, 0.1875, 0.7624], ["H", "2i", 0.3854, 0.6803, 0.6063], ["H", "2i", 0.3705, 0.3916, 0.5498], ["H", "2i", 0.4742, 0.0799, 0.177], ["O", "2i", 0.0768, 0.9276, 0.7859], ["O", "2i", 0.3583, 0.4165, 0.1366], ["N", "2i", 0.0164, 0.3841, 0.7726], ["N", "2i", 0.0547, 0.7822, 0.0043], ["N", "2i", 0.1405, 0.2433, 0.1732], ["N", "2i", 0.1408, 0.489, 0.7243]], "relaxed_in": "r²SCAN+rVV10", "starting_structure": "a measured one from the Crystallography Open Database"}, "ground_state": {"method": "r²SCAN+rVV10", "program": "dft", "energy_above_hull_meV_per_atom": 200, "magnetic_order": "none"}, "notes_on_the_results": {"notes": ["Every transition is moved up by 0.83 eV, which makes the least direct gap 4.84 eV, as in HSE06. That is also its band gap.", "The transition across r²SCAN+rVV10's least direct gap, at the zone-boundary point k = (0, 0.5, 0), is forbidden or nearly so: its Kane energy 2|p|²/m is under 0.01 eV. The first transition at that point whose mean Kane energy is 1 eV or more lies 0.78 eV higher. But absorption is strong just above that gap, so the transition across the least direct gap doesn't describe the edge.", "Some polarisation reaches 1 per μm at 4.87 eV, and at 5.05 eV all of them do, a spread of 0.19 eV. The first polarisation lies at 33° from c and the last at 26° from b, 87° apart.", "Up to 12 eV, the mean ε₂, smoothed by 0.1 eV, has peaks of 2.4 at 5.1 eV, 7.3 at 5.9 eV and 1.3 at 7.7 eV.", "The remaining notes are on the crystal's structure and ground state.", "Its volume ends 7% smaller and its cell's b ends 6% shorter than in the measured structure from which it began. The calculation leaves out thermal and zero-point expansion."]}, "run_times": {"this_property": ["HSE06 single point with band energies (68 atoms, 12 k-points, bands at 6 k-points): 36 s on 32 vCPUs (Intel Xeon).", "r²SCAN+rVV10 single point with independent-particle optics (68 atoms, 36 k-points, 256 bands, k·p interpolation between the k-points): 71 s on 16 vCPUs (Intel Xeon).", "r²SCAN+rVV10 single point with independent-particle optics (68 atoms, 36 k-points, 1 k-point for the optics, 99 empty bands): 26 s on 16 vCPUs (AMD EPYC).", "Together these used 45 vCPU-minutes."]}}